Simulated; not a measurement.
{"formula": "AgZnInSe3", "space_group": "Cm", "property": "point defect", "of": {"defect": "Zn on In's site"}, "method": {"name": "r²SCAN+rVV10 supercell at one k-point, searched from several starting structures in PBEsol, corrected for its size, and set against HSE06's band edges", "program": "VASP 6.6.1, with our DFT code for the band edges and the permittivity, and pydefect 0.10.1 for the correction", "known_error": "This sort of defect wasn't checked systematically, but donors' levels deeper than 0.1 eV were 0.4 eV from measured ones on average, and anion vacancies' 0.6 eV; formation energies were 0.5 eV off for Schottky and Frenkel pairs, nearly all in halides, and a like calculation of neutral oxygen vacancies was 0.8 eV off."}, "notes": ["Charges from +1 to −1 were calculated, in a supercell of 48 atoms whose images lie 10.2 Å apart. There, at one mean-value k-point, away from Γ, VASP relaxed eight defect structures with PBEsol, and then, with r²SCAN+rVV10, the best at each charge that the defect held. A relaxation stops, often at its first step in the second functional, once it is predicted to gain under 4 meV more in the first or 8 meV in the second, and that gain is counted. One that runs out of steps may have up to 50 meV left. The size correction (after Kumagai and Oba) uses a static permittivity of 9.7 to 10.5 by axis, from our DFT code's perturbation theory with r²SCAN. That functional gives this crystal a direct gap of only 0.42 eV, so the permittivity is a rough one, from a coarse k-mesh that avoids the points of high symmetry.", "Only the nearest neighbours are listed, so longer bonds may be left out.", "The remaining notes are on the crystal's structure and ground state.", "r²SCAN+rVV10 puts Cu's and Ag's filled d levels too high, so such a compound's gap is typically 0.6 to 1.1 eV too narrow, and can close."], "caution": "Some of these results are doubtful; see the notes after them.", "structure": {"cell": {"a": 13.861, "b": 4.132, "c": 5.985, "beta": 115.6}, "sites": [["Ag", "2a", 0, 0, 0], ["Zn", "2a", 0.3405, 0, 0.3465], ["In", "2a", 0.6696, 0, 0.6629], ["Se", "2a", 0.1792, 0, 0.9424], ["Se", "2a", 0.496, 0, 0.2661], ["Se", "2a", 0.8344, 0, 0.5642]], "relaxed_in": "r²SCAN+rVV10", "starting_structure": "a calculated one, made by putting other elements into a structure from the Materials Project or the Crystallography Open Database and relaxing it with the learned potential PET-OMat"}, "values": {"host_band_gap_eV": 0.95, "stable_charges": [0, -1], "further_charges_may_be_stable": true, "transition_levels": [{"charges": "0/-1", "above_valence_band_eV": null, "below_conduction_band_eV": null}], "formation_energy_with_fermi_level_at_valence_band_top_eV": {"0": null, "-1": 0.66}, "formation_energy_with_fermi_level_in_mid_gap_eV": 0.19, "growth_for_these_energies": {"favours_the_defect": "most", "chemical_potentials_from_elements_at_0_K_eV": {"Zn": -1.61, "In": -1.73}, "in_equilibrium_with": ["the phases into which the crystal would decompose, in its place", "solid ZnSe from the Materials Project", "solid AgInSe₂ from the Materials Project", "solid AgSe₂ (structure by analogy)", "solid Ag₂Se from the Materials Project"]}, "opposite_growth": {"chemical_potentials_from_elements_at_0_K_eV": {"Zn": -1.17, "In": -1.02}, "in_equilibrium_with": ["the phases into which the crystal would decompose, in its place", "elemental Ag", "solid ZnSe from the Materials Project", "solid AgInSe₂ from the Materials Project", "solid ZnIn₂Se₄ from the Materials Project"], "adds_to_formation_energy_eV": 0.27}}, "ground_state": {"method": "r²SCAN+rVV10", "program": "our DFT code", "energy_above_hull_meV_per_atom": 18, "magnetic_order": "none"}, "notes_on_the_results": {"notes": ["Aligned by the mean electrostatic potential, HSE06's valence-band top lies 0.36 eV below r²SCAN+rVV10's, and its conduction-band bottom 0.24 eV above r²SCAN+rVV10's, whose gap is 0.35 eV with the supercell's settings. Unless it is said below, a deep level stays put while those edges move, so its depth changes by that edge's shift.", "The level (0/−1) isn't settled: at a charge of 0, the search for a trapped hole found only one that has at most a quarter of its orbital on any one atom, and whose depth this method can't give. It isn't known whether the defect can turn positive.", "At a charge of −1, it has 4 Se at 2.40 to 2.50 Å, where In had 4 Se at 2.55 to 2.63 Å.", "These energies put the crystal 18 meV per atom above its competing phases of other formulas, which is within the functional's error, so it is taken as level with them, which narrows the chemical potentials' range or fixes them.", "These further numbers aren't settled. By r²SCAN+rVV10's own states, at +1, 0 and −1, (0/−1) lies 0.18 eV inside the valence band. A carrier in a wide orbital is counted from its band edge there, and moves with it from r²SCAN to HSE06. The energy of a hole in a wide orbital depends on the cell. At its one k-point, the perfect crystal's highest filled level lies 0.37 eV below the valence-band top. At a charge of 0 the search for a trapped hole found one that is bound by 0.17 eV, but only 20% of it lies on its leading atom. The distortion that traps the hole costs 0.12 eV, so that its light would peak at 0.67 eV.", "These numbers aren't settled, and are only for information. With the Fermi level at the valence-band top, the formation energy came out at 0.55 eV or less at a charge of 0. A bound isn't a run's energy, but that of the next charge with a weakly bound carrier added.", "With the Fermi level at the valence-band top, the formation energy is 1.35 eV at a charge of +1. By these runs that charge is never stable, and in a larger cell the defect may not keep it.", "With the Fermi level less than 0.29 eV below the conduction-band bottom its energy is below zero, so it would form until it had pushed the Fermi level back."]}, "run_times": {"this_property": ["Our DFT code, r²SCAN single point, 2 runs (6 atoms): 14 s (64 k-points) and 22 s (243 k-points) on 4 vCPUs (AMD EPYC).", "Our DFT code, r²SCAN single point with band energies (6 atoms, 144 k-points, bands at 283 k-points): 15 s on 16 vCPUs (AMD EPYC).", "Our DFT code, r²SCAN single point with band energies, 2 runs (6 atoms): 9 s (135 k-points, bands at 4 k-points) and 14 s (144 k-points, bands at 10 k-points) on 4 vCPUs (AMD EPYC).", "Our DFT code, HSE06 single point with band energies (6 atoms, 135 k-points, bands at 1 k-point): 85 s on 16 vCPUs (AMD EPYC).", "Our DFT code, HSE06 single point (6 atoms, 135 k-points): 72 s on 16 vCPUs (AMD EPYC).", "Our DFT code, r²SCAN DFPT permittivity and Born charges with their ground state (6 atoms, 48 k-points): 2.8 min on 4 vCPUs (AMD EPYC).", "Our DFT code, r²SCAN DFPT Γ-point phonons with their ground state (6 atoms, 48 k-points): 4.2 min on 16 vCPUs (AMD EPYC).", "pydefect, finite-size charge corrections, 14 runs: 2 to 4 s each on 4 vCPUs (AMD EPYC), summing to 39 s.", "Its runs, timed or not, include those on the perfect crystal, and any on an element, but not those behind its hull of competing phases."]}}